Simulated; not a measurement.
{"formula": "Sc2Ru3Al2", "space_group": "C2/m", "property": "optical response and colour of a metal", "method": {"name": "r²SCAN", "program": "dft", "known_error": "In our tests on 21 metals, its reflectance near 633 nm missed the measured one by 4 percentage points in the median, but by 19 to 28 in copper, TiN and AuAl₂, and in an earlier test by 38 in VN."}, "notes": ["The spectrum is that of independent particles, without local fields or spin–orbit coupling. The free electrons' damping isn't calculated, but taken as 0.1 eV. The transitions between bands are smeared by 0.1 eV, and their lifetimes, which would smooth peaks and dips, are left out.", "A reflectance is a flat surface's at normal incidence, and the colour is that of its mirror reflection in daylight. They and ε are means over polarisations. The film is free-standing and has that mean ε, and the sunlight is AM1.5G. The sphere is far smaller than the wavelength, and a value for a range is a mean over photon energy.", "The lowest plasmon is taken as the first energy at which ε₁ rises through zero with an ε₂ under 2, or under 5 if that zero is sharp. The strongest peak of energy loss can lie far higher. Over 8 eV ε₁ often grazes zero, so the plasmon can be many eV wide, and another zero could have counted. Its energy hasn't been tested against measurement."], "structure": {"cell": {"a": 7.878, "b": 4.343, "c": 6.677, "beta": 106.98}, "sites": [["Sc", "4i", 0.2951, 0, 0.8526], ["Ru", "2a", 0, 0, 0], ["Ru", "4i", 0.4118, 0, 0.3126], ["Al", "4i", 0.1177, 0, 0.3981]], "relaxed_in": "r²SCAN", "starting_structure": "a calculated one from the Alexandria database"}, "values": {"unscreened_plasma_energy_of_free_electrons_eV": 2.14, "least_unscreened_plasma_energy_over_polarisations_eV": 1.76, "polarisation_of_plasmon_and_onset": "in the direction in which the crystal conducts best", "lowest_plasmon_eV": 16.17, "interband_onset_eV": null, "reflectance_percent": {"450 nm": 50, "550 nm": 54, "633 nm": 55, "650 nm": 55}, "permittivity_at_633_nm": {"ε1": 5.7, "ε2": 26}, "interband_ε2": {"0.5 eV": 27, "0.75 eV": 42, "1 eV": 34, "1.25 eV": 36, "1.5 eV": 34, "2 eV": 25, "3 eV": 14, "5 eV": 12}, "colour_CIELAB": {"L*": 78, "a*": -1, "b*": 4, "C*": 4}, "sunlight_absorbed_by_an_opaque_piece_percent": 44, "daylight_through_a_10_nm_film_percent": 19, "width_of_hyperbolic_range_eV": 0.0, "absorption_of_a_small_sphere_in_water_um2_per_um3": {"400 to 700 nm": 13, "700 to 1350 nm": 3.6}, "mean_interband_ε2_from_800_to_2500_nm": 36}, "ground_state": {"method": "r²SCAN", "program": "dft", "energy_above_hull_meV_per_atom": 58, "magnetic_order": "none"}, "notes_on_the_results": {"notes": ["The free electrons' plasma energy is 2.14 eV (2.4 along b, 2.2 at 7° from c and 1.8 nearly perpendicular to the bc plane). The plasmon is given for light polarised in the direction in which the crystal conducts best. That polarisation's ε₁ first rises through zero at 0.30 eV, but with an ε₂ of 37 that is too damped to count as a plasmon. The lowest zero that is sharp, or has little loss, is the plasmon at 16.17 eV.", "Up to 8 eV, the mean ε₂ of the transitions between bands has a local peak of 42 at 0.8 eV. For light polarised in the direction in which the crystal conducts best, the ε₂ of the transitions between bands is already over 1 at 0.3 eV, the lowest energy that is looked at, so no onset is given. A clear window, in which it stays under 1 just above the plasmon, is looked for only where the plasmon lies under 5 eV.", "At 633 nm, by axis, ε is −0.86 + 23i nearly perpendicular to the ab plane, 7.3 + 23i at 7° from a and 11 + 32i along b. Depending on the polarisation, the reflectance runs from 52 to 57%, a contrast of 5 points.", "The absorption of a small sphere of it in water has no strong, clear peak between 0.5 and 5 eV, but rises to 44 μm² per μm³ by 5 eV. The sphere's plasmon needs ε₁ near −3.5 and a small ε₂.", "From 3.64 eV to 4.48 eV, ε₁ is negative for one polarisation and positive for another, and that is the widest of several such stretches. But to count as hyperbolic it has to be larger in size than ε₂ in both, and no such range is 0.05 eV wide. Within that stretch it comes nearest at 4.04 eV, where ε is −2.3 + 15i along b and 2.9 + 14i perpendicular to the ab plane."]}, "run_times": {"this_property": ["r²SCAN single point with independent-particle optics (7 atoms, 576 k-points, 288-point k-mesh for the optics, 98 bands, k·p interpolation between the k-points): 62 s on 4 vCPUs (AMD EPYC)."]}}